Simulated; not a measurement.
{"formula": "CuAu3", "space_group": "Pm-3m", "property": "Seebeck coefficient against doping and temperature", "of": {"carriers": "holes"}, "method": {"name": "Boltzmann equation at a constant relaxation time, on r²SCAN's bands with spin–orbit coupling", "program": "The DFT code and BoltzTraP2 26.3.1", "known_error": "In our tests on six undoped semimetals at 300 K, it had the wrong sign in four, and missed the measured coefficients by 9 to 177 μV/K. In later tests with the DFT code on ScAs and WSi₂, whose bands overlap by over 1 eV, it had the right signs, and missed their small coefficients by up to 7 μV/K. Our only test on a doped crystal whose bands overlap by over 0.1 eV in r²SCAN was Cu₃SbSe₄, which is really a semiconductor, and there it missed measured coefficients by up to 340 μV/K."}, "notes": ["Each mass is that of one parabolic band with as many holes and the same conductivity or Seebeck coefficient. Those are of the holes alone, and count the undoped crystal's own among them.", "While one sign of carrier conducts, the coefficient depends on how the relaxation time changes with energy, and not on its length. The second set of values has scattering in proportion to the density of states, which in doped crystals missed measurements by more, nearly always falling short, and sometimes had the wrong sign. Among undoped semimetals it had the measured sign in CoSi, NbP, NbAs, TaAs and ScAs, but on r²SCAN's bands not in Fe₂VAl.", "Doping only moves the Fermi level in the static crystal's bands, which is crude at 10²¹ per cm³. Phonon drag and polarons are left out, and whether the crystal can be so doped or so heated isn't calculated.", "The remaining notes are on the crystal's structure and ground state.", "A real form can lie above another if it is made at high pressure or temperature. DFT can also misrank two forms, as r²SCAN puts rutile above anatase, and hcp Co above bcc."], "caution": "Some of these results are doubtful; see the notes after them.", "structure": {"cell": {"a": 4.01}, "sites": [["Cu", "1a", 0, 0, 0], ["Au", "3c", 0, 0.5, 0.5]], "relaxed_in": "r²SCAN", "starting_structure": "a measured one from the Crystallography Open Database"}, "values": {"seebeck_coefficient_microvolt_per_K": null}, "ground_state": {"method": "r²SCAN", "program": "dft", "energy_above_hull_meV_per_atom": 13, "magnetic_order": "none"}, "notes_on_the_results": {"notes": ["The interpolation misses further points by about 19 meV, which is more than our check allows. So the figures are only a guide, and aren't counted as this crystal's values.", "The undoped crystal's own electrons and holes change the coefficient by 10 μV/K or more up to 10²¹ per cm³ at 300 K, up to 10²¹ at 600 K and up to 10²¹ at 900 K, and the second set's often at heavier doping and lower temperature too. Those values, of which some even have their sign reversed, hang on the overlap, and on giving electrons and holes the same relaxation time. r²SCAN can close a real gap.", "The bands have an overlap of 2.11 eV, against an overlap of 2.05 eV without spin–orbit coupling. A narrow gap or an overlap can change much with the method, and these results with it.", "Within 0.3 eV of their top, the valence bands have maxima at a point near k = (0.18, 0.18, 0.18) (8 valleys) and at Γ (one valley, 0.25 eV lower). Here k is in the reciprocal axes of the conventional cell. Valleys with a barrier of under 15 meV between them count as one.", "BoltzTraP2 interpolated the bands from 690 k-points that symmetry leaves distinct, and misses further points in and around the overlap by about 19 meV.", "If the real crystal has a gap, even HSE06 may leave it too narrow or closed, since the structure was relaxed without one, which can move the bonds that set it.", "The undoped values hang on the overlap, and the coefficient above all on the assumption that electrons and holes have the same relaxation time.", "No doping that was calculated gives the coefficient the carriers' own sign, so they have no power factor.", "The remaining notes are on the crystal's structure and ground state.", "Another structure of this formula, one from Alexandria in space group P4/mmm, lies 10 meV per atom below the crystal."]}, "run_times": {"this_property": ["r²SCAN+SOC single point with band energies (4 atoms, 864 k-points, bands at 35 k-points): 9 s on 4 vCPUs (AMD EPYC).", "r²SCAN+SOC single point with band energies, 3 runs (4 atoms, 864 k-points): from 10 s (bands at 176 k-points) to 14 s (bands at 245 k-points) on 16 vCPUs (AMD EPYC), summing to 36 s.", "BoltzTraP2, band interpolation and Boltzmann transport (4 atoms, 12 bands, 690 irreducible k-points): 48 s on 4 vCPUs (Intel Xeon).", "BoltzTraP2, band interpolation and search for valleys (4 atoms, 12 bands, 690 irreducible k-points): 38 s on 4 vCPUs (Intel Xeon).", "Together these used 16 vCPU-minutes."]}}